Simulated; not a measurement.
{"formula": "LuRhIn5", "space_group": "P4/mmm", "property": "Bader charges", "method": {"name": "r²SCAN, with Bader's analysis of the density", "program": "our DFT code", "known_error": "In our tests on over 100 crystals, our DFT code's and VASP's mean charges of an element differed by 0.01 e in the median, and by about 0.3 e at most, in perchlorates, where our DFT code's match a calculation with all the electrons."}, "notes": ["Sites are numbered by element in the order of the structure's list, and are given only where an element's atoms differ by 0.05 e or more.", "A Bader charge is not an oxidation state: in a salt it's usually smaller, and in an alloy it also counts how the atoms share the space.", "Our own script averages the atoms' charges, and gives any maximum of the density on a bond between two like atoms of a non-metal or metalloid to those atoms.", "Electrons between the atoms, as in an electride, count as an atom's unless the density has a maximum there."], "structure": {"cell": {"a": 4.605, "c": 7.369}, "sites": [["Lu", "1a", 0, 0, 0], ["Rh", "1b", 0, 0, 0.5], ["In", "1c", 0.5, 0.5, 0], ["In", "4i", 0, 0.5, 0.2986]], "relaxed_in": "r²SCAN", "starting_structure": "a calculated one from the Open Quantum Materials Database"}, "values": {"mean_charges_e": {"Lu": 1.44, "Rh": -0.98, "In": -0.09}, "charges_of_unlike_sites_e": {"In1": -0.51, "In2": 0.01}, "mean_basin_volumes_Å3": {"Lu": 16.5, "Rh": 21.2, "In": 23.7}}, "ground_state": {"method": "r²SCAN", "program": "our DFT code", "energy_above_hull_meV_per_atom": 0, "magnetic_order": "none"}, "run_times": {"this_property": ["Our DFT code, r²SCAN single point with Bader charges (7 atoms, 576 k-points): 39 s on 4 vCPUs (Intel Xeon)."]}}